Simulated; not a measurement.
{"material": "amorphous SiO₂/largely crystalline HfO₂ with an oxide layer of 50% Nb and 50% Sc, at 10.9×10¹⁴ cations/cm²", "family": "thinner and thicker dipole layers between amorphous silica and largely crystalline hafnia", "design": {"dopant": "Nb", "codopant": "Sc", "share": 50, "cations": 12}, "added_cations_1e14_per_cm2": {"Nb": 5.44, "Sc": 5.44}, "method": "Learned potentials made this structure. NEP89 quenched the two films, and PET-MAD relaxed them, and then, with every mass set to 25 u, melted the middle of the stack at 5000 K, held it at 3200 K for 4.5 ps, cooled it to 1400 K in 9 ps and then to 100 K, and relaxed it. r²SCAN at 500 eV (PAW, Γ point, dipole correction) then relaxed it for up to 12 steps, towards 0.12 eV/Å. Atoms tagged 0 stayed where the potentials put them, and those tagged 2 moved as one body. The undoped stacks' and crystalline oxides' values were calculated beforehand in the DFT code, with the same PAW files. A threshold shift is the vacuum step of a blank, which is the same stack with a layer of HfO₂, less this stack's. The blank's layer has as many cations as this one. What HSE06 adds to the blank is taken from a blank with eight. No cell was tested for whether bonds still join the silica to the hafnia.", "check_against_measurements": "At this dose the method failed its check. With La, Al and Y, mean shifts from the blank were 0.37 V off, where predicting no shift gives 0.29, though the three came out in the measured order. From the stack with no layer, which wasn't the check's zero, they were 0.20 V off. The measured values were interpolated or scaled from other doses, and the other elements and quantities are unchecked at this one. No measured shift was compared for Nb. Measured with Sc alone, in other stacks: −0.05 V for a whole film of its oxide, with fixed charge taken out (Adachi et al., ECS Transactions 11(4), 157, 2007).", "limits": "There is no silicon channel, gate metal or fixed charge, and the layer was put at the interface by hand. The potentials have no explicit long-range electrostatics. PET-MAD's energies favour large dipoles more than r²SCAN's do, so it probably exaggerates differences between layers. The slab's free faces can set its gap. The melt's height is fixed by an assumed volume for each oxide, which the added thickness mostly repeats.", "note": "This is one small glass. Its step scatters from glass to glass by 0.6 to 1.2 V, depending on the layer, so only the mean of many is a prediction. A state's shares are as the DFT code divides it among the atoms, and another division would give other shares.", "zero_of_the_shifts": "The blank only adds HfO₂ to HfO₂, which should shift nothing, yet its vacuum step lies 0.41 ± 0.05 V from that of the stack with no layer, for an unknown cause. So the zero of these shifts is unsure by about that much, and those from the blank were mostly more negative than the measured ones. This layer's mean shift is negative from the blank and positive from the stack with no layer, so the calculation doesn't show which way it moves a threshold.", "threshold_shift_of_all_cells_V": {"mean": -0.199, "standard_error": 0.065, "cells": 128, "mean_from_the_stack_with_no_layer": 0.211}, "r2SCAN": {"vacuum_step_hafnia_less_silica_eV": -1.288, "slab_gap_eV": 3.354, "highest_filled_state_shares": {"O": 0.93, "Si": 0.03, "Hf": 0.0, "Nb": 0.01, "Sc": 0.03}, "lowest_empty_state_shares": {"O": 0.32, "Si": 0.01, "Hf": 0.0, "Nb": 0.65, "Sc": 0.02}, "threshold_shift_V": -0.522, "largest_force_left_eV_per_angstrom": 0.061, "dopants": {"Nb": {"effective_coordination_number": 4.29, "oxygen_bond_angstrom": 1.886, "share_of_its_oxygens_on_Si": 0.33, "share_of_its_oxygens_on_Hf": 0.12}, "Sc": {"effective_coordination_number": 4.58, "oxygen_bond_angstrom": 2.059, "share_of_its_oxygens_on_Si": 0.31, "share_of_its_oxygens_on_Hf": 0.23}}, "Si_O_Si_bridges": 40, "oxygens_on_one_Si": 16, "O_O_bonds": 0}, "structure_from_the_learned_potentials": {"cell_angstrom": [10.5, 10.5, 31.0], "elements": "O Si Si Si O O O Si O O O Si Si O Si O Si Si Si O Si O O Si O O O Si Si O O O O O Si O O Si O O Si O O O O Si O O Si O O O O Si O Si O O O Si Si O O Si O O O O O O O O Hf O O Hf O O O O Hf O O Hf Hf O Hf O O O Hf O Hf O O O O O Hf O Hf O O O Hf O O Hf O O Hf Hf O O Hf O O O O Hf Hf O O O O Hf O Hf O O Hf O O O Hf O O O Hf O Hf O O Hf Nb Sc O Nb O O O O O O Sc Sc Nb Sc O O Sc O O O O O O O O O O Sc Nb O O Nb O Nb O O", "tags": "111000111110010001101110010110011100010110000011001010110000011100100001212122111212211222111112212121112212111121222211221111222212112222221121111111111111111111111111111111111111", "positions_angstrom": [[4.01, 3.121, 12.736], [3.767, 4.279, 11.606], [6.405, 7.373, 9.334], [1.159, 3.825, 6.166], [6.919, 7.622, 6.182], [6.469, 1.469, 6.404], [10.115, 3.982, 10.016], [9.4, 2.649, 10.654], [9.675, 7.68, 16.89], [7.825, 0.207, 11.388], [6.001, 7.782, 12.645], [8.874, 3.632, 6.492], [10.361, 4.846, 8.667], [7.634, 2.034, 13.896], [3.841, 4.795, 5.97], [1.033, 4.197, 7.753], [7.846, 0.888, 7.081], [7.209, 1.064, 10.134], [4.683, 9.883, 10.086], [4.77, 3.497, 5.571], [6.202, 6.224, 12.002], [9.913, 1.255, 9.985], [1.176, 10.256, 11.003], [8.081, 8.376, 7.066], [1.217, 0.791, 8.403], [9.644, 2.596, 12.225], [1.856, 8.238, 7.584], [0.689, 7.287, 17.394], [0.405, 0.052, 9.576], [8.982, 2.022, 6.785], [10.392, 9.069, 9.036], [4.767, 5.526, 11.905], [5.521, 8.522, 9.992], [6.848, 6.371, 10.517], [2.26, 1.358, 7.3], [3.602, 4.779, 7.569], [3.718, 9.927, 8.794], [4.31, 1.355, 16.568], [2.317, 4.683, 5.378], [7.754, 2.598, 10.375], [3.025, 2.748, 14.001], [7.567, 8.204, 8.625], [1.594, 2.268, 6.152], [10.159, 4.002, 5.54], [4.715, 6.122, 5.648], [6.066, 3.047, 6.454], [2.217, 4.724, 11.7], [5.602, 0.729, 10.12], [0.318, 7.854, 8.059], [0.245, 6.421, 8.833], [7.487, 9.411, 14.764], [8.157, 9.908, 6.525], [2.084, 1.487, 13.482], [4.162, 3.597, 8.512], [3.168, 0.263, 16.884], [4.977, 9.144, 12.8], [7.372, 3.883, 5.93], [3.384, 2.216, 8.113], [7.768, 0.681, 8.666], [3.17, 9.232, 7.417], [5.41, 7.195, 6.658], [4.076, 3.821, 10.09], [10.352, 5.043, 13.024], [1.427, 5.078, 13.108], [5.585, 6.609, 8.173], [2.811, 0.039, 6.524], [4.003, 9.585, 11.556], [9.612, 7.793, 6.939], [8.996, 4.578, 7.814], [4.389, 8.449, 6.726], [5.712, 3.369, 8.026], [7.931, 9.551, 17.655], [4.098, 0.184, 25.194], [8.976, 4.123, 15.431], [5.57, 0.186, 23.809], [3.001, 0.189, 21.461], [2.805, 8.942, 25.566], [8.09, 7.184, 23.614], [6.778, 0.229, 19.983], [4.198, 8.989, 21.836], [0.403, 2.033, 20.178], [8.093, 3.685, 23.615], [5.399, 9.032, 18.081], [4.098, 3.685, 25.196], [6.682, 5.438, 24.1], [1.696, 9.004, 21.954], [0.39, 5.403, 20.116], [5.565, 7.186, 23.806], [10.499, 1.935, 25.617], [10.498, 8.936, 25.619], [5.584, 1.843, 19.767], [1.666, 3.698, 19.989], [8.185, 3.674, 21.433], [6.915, 8.931, 21.922], [4.184, 5.264, 21.396], [2.844, 0.186, 23.608], [5.246, 8.934, 25.622], [9.444, 1.856, 21.586], [9.35, 3.685, 25.197], [6.943, 7.278, 19.864], [1.431, 5.44, 24.094], [1.706, 1.944, 21.96], [10.02, 10.456, 16.215], [5.853, 10.451, 13.08], [1.435, 1.937, 24.093], [0.314, 7.188, 23.804], [1.532, 0.203, 20.069], [6.685, 1.935, 24.102], [5.627, 0.488, 16.04], [6.957, 1.92, 21.96], [5.565, 8.973, 20.308], [8.324, 7.2, 21.489], [5.57, 3.686, 23.809], [6.947, 5.481, 21.882], [1.434, 8.938, 24.092], [0.319, 0.187, 23.803], [10.496, 5.437, 25.619], [5.243, 5.436, 25.622], [0.733, 5.876, 18.138], [2.907, 3.696, 21.559], [9.348, 7.186, 25.196], [8.096, 0.179, 23.616], [4.154, 10.407, 19.749], [9.543, 7.313, 19.722], [1.314, 7.451, 15.882], [8.224, 0.221, 21.471], [2.842, 3.688, 23.612], [9.353, 0.183, 25.195], [8.056, 5.438, 25.57], [8.059, 1.938, 25.571], [0.438, 8.931, 20.272], [2.802, 5.441, 25.565], [4.15, 2.099, 21.131], [9.444, 5.512, 21.611], [6.683, 8.936, 24.099], [2.838, 7.195, 23.61], [0.317, 3.688, 23.804], [2.806, 1.938, 25.565], [4.095, 7.187, 25.194], [5.246, 1.935, 25.622], [3.073, 7.173, 21.533], [9.514, 0.058, 19.604], [8.056, 8.935, 25.572], [5.66, 5.58, 20.056], [0.984, 0.104, 12.87], [5.104, 5.986, 16.64], [2.009, 3.988, 14.211], [7.801, 3.893, 16.795], [3.815, 2.346, 15.356], [4.378, 7.332, 19.964], [4.14, 8.771, 14.111], [9.445, 8.984, 21.676], [9.723, 10.43, 13.458], [6.593, 3.621, 20.015], [3.272, 9.229, 18.006], [8.218, 7.261, 18.133], [3.037, 7.383, 14.854], [10.268, 8.724, 15.062], [4.853, 2.072, 17.934], [7.246, 5.568, 13.049], [7.481, 7.314, 14.315], [7.988, 5.301, 18.008], [6.713, 7.372, 16.305], [9.602, 3.7, 19.924], [1.505, 9.221, 13.878], [6.253, 4.341, 16.008], [9.261, 7.519, 14.003], [3.716, 7.661, 16.691], [4.155, 5.953, 14.863], [4.905, 5.162, 18.354], [1.263, 8.595, 18.242], [8.794, 4.009, 13.428], [6.477, 9.389, 16.582], [0.233, 1.86, 18.145], [1.976, 6.556, 13.497], [9.366, 0.731, 17.702], [1.68, 5.372, 21.98], [7.711, 0.376, 13.322], [7.989, 2.031, 17.412], [1.541, 7.17, 20.31]]}, "structure_after_r2SCAN": {"cell_angstrom": [10.5, 10.5, 31.0], "elements": "O Si Si Si O O O Si O O O Si Si O Si O Si Si Si O Si O O Si O O O Si Si O O O O O Si O O Si O O Si O O O O Si O O Si O O O O Si O Si O O O Si Si O O Si O O O O O O O O Hf O O Hf O O O O Hf O O Hf Hf O Hf O O O Hf O Hf O O O O O Hf O Hf O O O Hf O O Hf O O Hf Hf O O Hf O O O O Hf Hf O O O O Hf O Hf O O Hf O O O Hf O O O Hf O Hf O O Hf Nb Sc O Nb O O O O O O Sc Sc Nb Sc O O Sc O O O O O O O O O O Sc Nb O O Nb O Nb O O", "tags": "111000111110010001101110010110011100010110000011001010110000011100100001212122111212211222111112212121112212111121222211221111222212112222221121111111111111111111111111111111111111", "positions_angstrom": [[3.873, 3.326, 12.706], [3.666, 4.454, 11.549], [6.385, 7.407, 9.332], [1.159, 3.825, 6.166], [6.919, 7.622, 6.182], [6.469, 1.469, 6.404], [10.134, 3.976, 10.008], [9.406, 2.656, 10.644], [9.378, 8.016, 16.801], [7.744, 0.263, 11.387], [5.902, 7.908, 12.673], [8.874, 3.632, 6.492], [10.361, 4.846, 8.667], [7.526, 2.22, 13.807], [3.841, 4.795, 5.97], [1.033, 4.197, 7.753], [7.846, 0.888, 7.081], [7.186, 1.112, 10.112], [4.684, 9.936, 10.069], [4.77, 3.497, 5.571], [6.11, 6.357, 12.013], [9.886, 1.254, 9.969], [1.156, 10.32, 11.012], [8.081, 8.376, 7.066], [1.217, 0.791, 8.403], [9.676, 2.605, 12.216], [1.856, 8.238, 7.584], [0.391, 7.625, 17.31], [0.394, 0.058, 9.571], [8.982, 2.022, 6.785], [10.392, 9.069, 9.036], [4.663, 5.7, 11.846], [5.535, 8.584, 9.981], [6.815, 6.449, 10.552], [2.26, 1.358, 7.3], [3.602, 4.779, 7.569], [3.718, 9.927, 8.794], [4.118, 1.648, 16.505], [2.317, 4.683, 5.378], [7.759, 2.637, 10.36], [2.849, 2.991, 13.943], [7.567, 8.204, 8.625], [1.594, 2.268, 6.152], [10.159, 4.002, 5.54], [4.715, 6.122, 5.648], [6.066, 3.047, 6.454], [2.129, 4.952, 11.599], [5.574, 0.802, 10.07], [0.318, 7.854, 8.059], [0.245, 6.421, 8.833], [7.412, 9.612, 14.772], [8.157, 9.908, 6.525], [1.956, 1.697, 13.434], [4.162, 3.597, 8.512], [2.977, 0.553, 16.81], [4.875, 9.268, 12.798], [7.372, 3.883, 5.93], [3.384, 2.216, 8.113], [7.768, 0.681, 8.666], [3.17, 9.232, 7.417], [5.41, 7.195, 6.658], [4.029, 3.889, 10.077], [10.191, 5.199, 12.811], [1.265, 5.303, 12.968], [5.585, 6.609, 8.173], [2.811, 0.039, 6.524], [3.958, 9.655, 11.507], [9.612, 7.793, 6.939], [8.996, 4.578, 7.814], [4.389, 8.449, 6.726], [5.712, 3.369, 8.026], [7.676, 9.895, 17.604], [3.776, 0.561, 25.107], [8.778, 4.439, 15.322], [5.248, 0.562, 23.722], [2.697, 0.564, 21.37], [2.483, 9.318, 25.479], [7.768, 7.56, 23.528], [6.494, 0.588, 19.905], [3.894, 9.362, 21.761], [0.088, 2.395, 20.1], [7.771, 4.061, 23.529], [5.14, 9.374, 18.006], [3.776, 4.061, 25.11], [6.36, 5.814, 24.014], [1.387, 9.376, 21.864], [0.086, 5.757, 20.036], [5.243, 7.562, 23.72], [10.177, 2.311, 25.53], [10.176, 9.312, 25.533], [5.307, 2.206, 19.726], [1.357, 4.063, 19.9], [7.878, 4.043, 21.352], [6.61, 9.295, 21.839], [3.85, 5.64, 21.321], [2.522, 0.562, 23.522], [4.924, 9.31, 25.535], [9.128, 2.23, 21.526], [9.028, 4.061, 25.11], [6.635, 7.624, 19.778], [1.109, 5.816, 24.008], [1.384, 2.316, 21.873], [9.766, 10.814, 16.133], [5.74, 10.586, 13.067], [1.113, 2.313, 24.007], [-0.008, 7.564, 23.717], [1.245, 0.565, 19.975], [6.363, 2.311, 24.015], [5.43, 0.793, 15.941], [6.627, 2.285, 21.859], [5.268, 9.34, 20.232], [8.014, 7.58, 21.408], [5.248, 4.062, 23.723], [6.624, 5.859, 21.811], [1.112, 9.314, 24.006], [-0.003, 0.563, 23.716], [10.174, 5.813, 25.533], [4.921, 5.813, 25.536], [0.436, 6.224, 18.069], [2.586, 4.064, 21.476], [9.026, 7.562, 25.11], [7.774, 0.555, 23.53], [3.874, 10.773, 19.677], [9.234, 7.703, 19.646], [1.028, 7.737, 15.803], [7.931, 0.588, 21.391], [2.52, 4.064, 23.526], [9.03, 0.559, 25.109], [7.734, 5.814, 25.484], [7.737, 2.314, 25.485], [0.133, 9.304, 20.188], [2.48, 5.818, 25.479], [3.827, 2.475, 21.044], [9.119, 5.886, 21.514], [6.361, 9.312, 24.013], [2.516, 7.571, 23.524], [-0.005, 4.064, 23.718], [2.484, 2.314, 25.478], [3.773, 7.563, 25.108], [4.924, 2.311, 25.536], [2.756, 7.555, 21.45], [9.226, 0.452, 19.55], [7.734, 9.311, 25.486], [5.347, 5.95, 20.013], [0.839, 0.333, 12.82], [4.808, 6.296, 16.593], [1.812, 4.22, 14.092], [7.6, 4.237, 16.7], [3.621, 2.656, 15.317], [4.058, 7.712, 19.878], [3.989, 8.945, 14.083], [9.146, 9.354, 21.606], [9.576, 10.579, 13.42], [6.305, 4.0, 19.944], [3.012, 9.524, 17.942], [7.925, 7.586, 18.069], [2.748, 7.641, 14.793], [9.984, 9.035, 14.985], [4.646, 2.383, 17.862], [7.12, 5.69, 13.076], [7.363, 7.427, 14.352], [7.822, 5.624, 17.919], [6.441, 7.667, 16.295], [9.296, 4.053, 19.855], [1.358, 9.481, 13.868], [6.062, 4.734, 15.928], [9.103, 7.707, 13.94], [3.427, 7.949, 16.639], [3.825, 6.182, 14.847], [4.627, 5.485, 18.31], [0.959, 8.94, 18.146], [8.693, 4.125, 13.338], [6.242, 9.692, 16.517], [-0.047, 2.219, 18.065], [1.736, 6.798, 13.399], [9.102, 1.077, 17.614], [1.346, 5.736, 21.892], [7.59, 0.529, 13.303], [7.728, 2.375, 17.31], [1.231, 7.539, 20.23]]}, "run_times": ["melt and quench of 2 cells with the learned potential PET-MAD, 64 runs (180 atoms): 2,268 to 5,567 s each on 4 vCPUs (AMD EPYC, Intel Xeon).", "r²SCAN relaxation, 128 runs (180 atoms): 93 to 1,139 s each on 16 vCPUs (AMD EPYC, Intel Xeon).", "HSE06 single point, 4 runs (180 atoms): 490 to 1,133 s each on 16 vCPUs (AMD EPYC, Intel Xeon)."]}